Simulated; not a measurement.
{"formula": "LaCu2In", "space_group": "Fm-3m", "property": "surface energy and work function", "of": {"face": "(1 1 1)", "terminations": ["Cu, with In at 0.99 Å beneath it as cut", "La, with Cu at 0.99 Å beneath it as cut"]}, "method": {"name": "r²SCAN on a slab", "program": "dft", "known_error": "In our r²SCAN tests, work functions were 0.2 eV too low on average and up to 0.7 (37 faces of 16 crystals), and five elements' mean surface energies within 21% of measurement; compounds' are untested."}, "notes": ["The surface stress is rough: in our test on one face of a metal, it went from 0.8 to 1.9 N/m with the mesh and the thickness.", "The cut breaks 19.7 La–Cu (2.97 Å), 14.8 Cu–Cu (3.43 Å), 14.8 La–In (3.43 Å) and 9.8 Cu–In (2.97 Å) bonds per nm², for the two new faces together.", "The slab's two sides differ, so its energy and stress are their means, and any pair of numbers is in the order of the terminations.", "The slab is bare and stoichiometric. A learned potential (PET-OMat) chose its cut and starting positions, from which r²SCAN relaxed it, with its middle held. A reconstruction may have been missed, and no other thickness was tried.", "The remaining notes are on the crystal's structure and ground state.", "A real form can lie above another if it is made at high pressure or temperature. DFT can also misrank two forms, as r²SCAN puts rutile above anatase, and hcp Co above bcc."], "caution": "Some of these results are doubtful; see the notes after them.", "structure": {"cell": {"a": 6.852}, "sites": [["La", "4a", 0, 0, 0], ["Cu", "8c", 0.25, 0.25, 0.25], ["In", "4b", 0.5, 0.5, 0.5]], "relaxed_in": "r²SCAN", "starting_structure": "a measured one from the Crystallography Open Database", "slab": {"atoms": 16, "thickness_A": 15.8, "surface_cell": {"a": 4.84, "b": 4.84, "gamma": 120.0}}}, "values": {"mean_surface_energy_J_per_m2": 1.06, "work_function_eV": [4.0, 2.07], "mean_tensile_surface_stress_averaged_over_directions_N_per_m": 3.2, "outer_atoms_move_out_from_slab_middle_A": [{"Cu": -0.22}, {"La": -0.03}]}, "ground_state": {"method": "r²SCAN", "program": "dft", "energy_above_hull_meV_per_atom": 68, "magnetic_order": "none"}, "notes_on_the_results": {"notes": ["Relaxing moves Cu atoms by up to 1.2 Å, so the values are of a face that has rearranged, and may no longer end as it was cut.", "The remaining notes are on the crystal's structure and ground state.", "Another structure of this formula, one from Alexandria in space group Pmma, lies 32 meV per atom below the crystal."]}, "run_times": {"this_property": ["The learned potential PET-OMat, first guess at the structure, which DFT may not use (4 atoms): 11 s on 4 vCPUs (Intel Xeon).", "The learned potential PET-OMat, screening and relaxations of candidate slabs, 3 runs (at most 112 atoms): from 40 s (1 face) to 2.5 min (8 faces) on 16 vCPUs, summing to 4.4 min.", "r²SCAN relaxation in a fixed cell, 2 runs (cell with vacuum): 67 s (16 atoms, 64 k-points, 5 steps) and 2.0 min (24 atoms, 48 k-points, 6 steps) on 4 vCPUs (Intel Xeon 6975P-C).", "r²SCAN relaxation in a fixed cell, 3 runs (cell with vacuum): from 2.1 min (32 atoms, 40 k-points, 5 steps) to 3.9 min (40 atoms, 32 k-points, 7 steps) on 16 vCPUs (AMD EPYC), summing to 8.2 min.", "r²SCAN single point, 4 runs: from 21 s (4 atoms, 2,448 k-points) to 2.8 min (24 atoms, 96 k-points, cell with vacuum) on 4 vCPUs (Intel Xeon), summing to 4.8 min.", "r²SCAN single point, 6 runs: from 14 s (16 atoms, 144 k-points, cell with vacuum) to 3.2 min (40 atoms, 72 k-points, cell with vacuum) on 16 vCPUs (AMD EPYC), summing to 9.1 min.", "Together these used 6.3 vCPU-hours.", "These runs were for 5 cuts of its faces together."]}}